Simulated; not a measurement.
{"formula": "CaPt8P2", "space_group": "C2/m", "property": "optical response and colour of a metal", "method": {"name": "r²SCAN", "program": "dft", "known_error": "In our tests on 21 metals, its reflectance near 633 nm missed the measured one by 4 percentage points in the median, but by 19 to 28 in copper, TiN and AuAl₂, and in an earlier test by 38 in VN."}, "notes": ["The spectrum is that of independent particles, without local fields or spin–orbit coupling. The free electrons' damping isn't calculated, but taken as 0.1 eV. The transitions between bands are smeared by 0.1 eV, and their lifetimes, which would smooth peaks and dips, are left out.", "A reflectance is a flat surface's at normal incidence, and the colour is that of its mirror reflection in daylight. They and ε are means over polarisations. The film is free-standing and has that mean ε, and the sunlight is AM1.5G. The sphere is far smaller than the wavelength, and a value for a range is a mean over photon energy.", "The lowest plasmon is taken as the first energy at which ε₁ rises through zero with an ε₂ under 2, or under 5 if that zero is sharp."], "structure": {"cell": {"a": 11.876, "b": 4.03, "c": 9.276, "beta": 126.85}, "sites": [["Ca", "2a", 0, 0, 0], ["Pt", "4i", 0.0255, 0, 0.3702], ["Pt", "4i", 0.2693, 0, 0.9116], ["Pt", "4i", 0.3226, 0, 0.6549], ["Pt", "4i", 0.3339, 0, 0.3472], ["P", "4i", 0.4418, 0, 0.2064]], "relaxed_in": "r²SCAN", "starting_structure": "a guess, made by putting other elements into another crystal's structure, and relaxing or resizing it with learned potentials"}, "values": {"unscreened_plasma_energy_of_free_electrons_eV": 3.96, "least_unscreened_plasma_energy_over_polarisations_eV": 3.15, "polarisation_of_plasmon_and_onset": "in the direction in which the crystal conducts best", "lowest_plasmon_eV": null, "interband_onset_eV": null, "reflectance_percent": {"450 nm": 53, "550 nm": 55, "633 nm": 58, "650 nm": 59}, "permittivity_at_633_nm": {"ε1": -4.1, "ε2": 20}, "interband_ε2": {"0.5 eV": 83, "0.75 eV": 52, "1 eV": 41, "1.25 eV": 33, "1.5 eV": 28, "2 eV": 19, "3 eV": 12, "5 eV": 6.7}, "plasmonic_quality_−ε1/ε2_at_633_nm": 0.21, "colour_CIELAB": {"L*": 79, "a*": 1, "b*": 3, "C*": 3}, "sunlight_absorbed_by_an_opaque_piece_percent": 39, "daylight_through_a_10_nm_film_percent": 24, "width_of_hyperbolic_range_eV": 0.0, "absorption_of_a_small_sphere_in_water_um2_per_um3": {"400 to 700 nm": 17, "700 to 1350 nm": 4.7}, "mean_interband_ε2_from_800_to_2500_nm": 44}, "ground_state": {"method": "r²SCAN", "program": "dft", "energy_above_hull_meV_per_atom": 0, "magnetic_order": "none"}, "notes_on_the_results": {"notes": ["The free electrons' plasma energy is 3.96 eV (4.4 along b, 4.2 along a and 3.2 perpendicular to the ab plane). The plasmon is given for light polarised in the direction in which the crystal conducts best. That polarisation's ε₁ first rises through zero at 4.43 eV, but with an ε₂ of 6.9 that is too damped to count as a plasmon. That polarisation has no plasmon up to 24 eV.", "For light polarised in the direction in which the crystal conducts best, the ε₂ of the transitions between bands is already over 1 at 0.3 eV, the lowest energy that is looked at, so no onset is given.", "At 633 nm, by axis, ε is −7.9 + 20i at 20° from c, −5.1 + 20i along b and 0.53 + 20i at 56° from a. Depending on the polarisation, the reflectance runs from 53 to 62%, a contrast of 9 points.", "The absorption of a small sphere of it in water has no strong, clear peak between 0.5 and 5 eV, but rises to 58 μm² per μm³ by 5 eV. The sphere's plasmon needs ε₁ near −3.5 and a small ε₂.", "From 1.87 eV to 2.48 eV, ε₁ is negative for one polarisation and positive for another, and that is the widest of several such stretches. But to count as hyperbolic it has to be larger in size than ε₂ in both, and no such range is 0.05 eV wide. Within that stretch it comes nearest at 2.24 eV, where ε is −5.2 + 16i at 26° from a and 1.6 + 19i at 63° from c."]}, "run_times": {"this_property": ["r²SCAN single point with independent-particle optics (11 atoms, 375 k-points, 183 bands, k·p interpolation between the k-points): 86 s on 16 vCPUs (AMD EPYC)."]}}